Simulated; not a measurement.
{"formula": "C24H24N2O2", "space_group": "P-1", "property": "effective masses", "method": {"name": "r²SCAN+rVV10 without spin–orbit coupling or phonons, as the bare bands' conductivity masses, averaged over each edge's carriers at 300 K", "program": "The DFT code and BoltzTraP2 26.3.1"}, "notes": ["A carrier's mass is the harmonic mean over directions.", "The distance to the next band is the least at one k-point, among the states within 0.1 eV of the edge.", "Values are capped at 50 mₑ. A heavier mass is only rough, and the interpolation's noise can make it far too light.", "Coordinates of k are in the reciprocal axes of the conventional cell."], "caution": "Some of these results are doubtful; see the notes after them.", "structure": {"cell": {"a": 4.513, "b": 9.186, "c": 11.889, "alpha": 104.78, "beta": 96.89, "gamma": 97.6}, "sites": [["C", "2i", 0.0017, 0.2577, 0.4558], ["C", "2i", 0.068, 0.3487, 0.296], ["C", "2i", 0.1164, 0.8261, 0.4707], ["C", "2i", 0.1186, 0.7647, 0.6588], ["C", "2i", 0.2576, 0.0121, 0.8144], ["C", "2i", 0.2683, 0.3829, 0.4927], ["C", "2i", 0.3117, 0.4384, 0.3956], ["C", "2i", 0.3731, 0.8778, 0.7352], ["C", "2i", 0.3953, 0.2617, 0.9735], ["C", "2i", 0.4121, 0.3862, 0.707], ["C", "2i", 0.4554, 0.4434, 0.6021], ["C", "2i", 0.4861, 0.87, 0.1038], ["H", "2i", 0.102, 0.9676, 0.8666], ["H", "2i", 0.1252, 0.0662, 0.7584], ["H", "2i", 0.1805, 0.3862, 0.7249], ["H", "2i", 0.2668, 0.3204, 0.9203], ["H", "2i", 0.242, 0.2208, 0.0276], ["H", "2i", 0.3294, 0.8274, 0.1563], ["H", "2i", 0.3539, 0.9251, 0.0482], ["H", "2i", 0.4203, 0.6548, 0.9675], ["H", "2i", 0.4333, 0.5444, 0.2149], ["H", "2i", 0.4518, 0.2682, 0.6902], ["H", "2i", 0.527, 0.9216, 0.6826], ["H", "2i", 0.4973, 0.822, 0.7924], ["O", "2i", 0.0179, 0.3629, 0.1971], ["N", "2i", 0.2179, 0.8947, 0.4109]], "relaxed_in": "r²SCAN+rVV10", "starting_structure": "a measured one from the Crystallography Open Database"}, "values": {"electron_mass_mₑ": 2.6, "electron_masses_by_direction_mₑ": {"at 5° from a": 1.1, "at 4° from b": 5.3, "at 2° from the normal to the ab plane": "over 50"}, "electron_density_of_states_mass_mₑ": 3.1, "effective_density_of_conduction_states_at_300_K_per_cm3": 1.4e+20, "conduction_bottom_at": "zone-boundary point k = (0, 0, 0.5)", "distance_to_the_next_conduction_band_eV": 0.69, "hole_mass_mₑ": 3.5, "hole_masses_by_direction_mₑ": {"at 6° from a": 1.4, "at 2° from b": 9.2, "at 2° from the normal to the ab plane": "over 50"}, "hole_density_of_states_mass_mₑ": 4.3, "effective_density_of_valence_states_at_300_K_per_cm3": 2.2e+20, "valence_top_at": "zone-boundary point k = (0.5, −0.5, 0)", "distance_to_the_next_valence_band_eV": 0.79}, "ground_state": {"method": "r²SCAN+rVV10", "program": "dft", "energy_above_hull_meV_per_atom": 193, "magnetic_order": "none"}, "notes_on_the_results": {"notes": ["Electrons, whose edge lies at the zone-boundary point k = (0, 0, 0.5): 1.06 mₑ at 5° from a, 5.29 at 4° from b and 52 at 2° from the normal to the ab plane, with a harmonic mean of 2.61. Their density-of-states mass, with all bands and valleys, is 3.14 mₑ. At the edge's own wavevector, the next band lies 0.98 eV higher. Among the states within 0.1 eV of the edge, that vertical distance falls to about 0.69 eV.", "Holes, whose edge lies at the zone-boundary point k = (0.5, −0.5, 0): 1.36 mₑ at 6° from a, 9.24 at 2° from b and 140 at 2° from the normal to the ab plane, with a harmonic mean of 3.53. Their density-of-states mass, with all bands and valleys, is 4.26 mₑ. At the edge's own wavevector, the next band lies 0.88 eV lower. Among the states within 0.1 eV of the edge, that vertical distance falls to about 0.79 eV.", "The gap of these bands, 0.92 eV, is well under HSE06's with spin–orbit coupling, 1.62, so their edges may be other states than the real ones, or have other shapes.", "The remaining notes are on the crystal's structure and ground state.", "Its volume ends 9% smaller than in the measured structure from which it began. The calculation leaves out thermal and zero-point expansion.", "In our tests on crystals of molecules, so narrow a gap in r²SCAN+rVV10 was typically 25 to 40% narrower than HSE06's, which may itself be too narrow."], "on_the_method": {"known_error": "We have no test on crystals of molecules or on bands as narrow as its holes', whose masses depend strongly on the functional, and whose real carriers often hop as small polarons."}}, "run_times": {"this_property": ["r²SCAN+rVV10 single point with band energies, 5 runs (52 atoms, 60 k-points): from 23 s (bands at 61 k-points) to 60 s (bands at 320 k-points) on 16 vCPUs (Intel Xeon), summing to 3.2 min.", "BoltzTraP2, band interpolation and Boltzmann transport (52 atoms, 2 bands, 574 irreducible k-points): 4 s on 4 vCPUs (AMD EPYC).", "Together these used 51 vCPU-minutes."]}}